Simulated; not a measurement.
{"formula": "CsAgF3", "space_group": "I4/mcm", "property": "surface energy and band edges", "of": {"face": "(1 0 1)", "termination": "half a plane of F, with half a plane of Ag at 1.18 Å, half a plane of F at 2.35 Å and CsF at 2.46 Å beneath it as cut"}, "method": {"name": "r²SCAN on a slab, with HSE06 for the band edges that are marked so", "program": "dft", "known_error": "Magnets with a gap are untested, and on ten faces of other crystals ionisation energies were on average 0.8 eV too low in r²SCAN and 0.4 eV off in HSE06, and up to 1.7 and 1.1 too low."}, "notes": ["The slab was started in the crystal's magnetic order, and no other was tried at the face.", "The moments are sizes, for each element's outermost atoms, however deep those lie. Each is within a sphere whose radius is about 0.4 of its atom's shortest bond, so a change in that bond at the face changes the value by that alone.", "The cut isn't flat, but goes round some atoms.", "The cut breaks 23.1 Cs–F (3.14 to 3.23 Å) and 8.7 Ag–F (2.15 to 2.48 Å) bonds per nm², for the two new faces together.", "The slab's atoms weren't shaken in DFT, so any distortion that orders the orbitals at the face may have been missed. In our tests with a U on six faces whose ions have a choice of orbitals, shaking lowered two surface energies, by 12 and 23%.", "The slab is bare and stoichiometric. A learned potential (PET-OMat) chose its cut and starting positions, from which r²SCAN relaxed it, with its middle held. A reconstruction may have been missed.", "The remaining notes are on the crystal's structure and ground state.", "r²SCAN can choose the wrong magnetic order, or give one to a crystal that really has none."], "caution": "Some of these results are doubtful; see the notes after them.", "values": {"surface_energy_J_per_m2": 0.48, "ionisation_energy_eV": 6.32, "electron_affinity_eV": 6.1, "ionisation_energy_hse06_eV": 7.02, "electron_affinity_hse06_eV": 5.05, "gap_at_face_eV": 0.22, "tensile_surface_stress_averaged_over_directions_N_per_m": 0.0, "outer_atoms_move_out_from_slab_middle_A": {"F": -0.16}, "moment_within_spheres_of_topmost_atoms_μB": {"Ag": 0.32}, "their_moment_within_spheres_in_the_crystal_μB": {"Ag": 0.42}}, "structure": {"cell": {"a": 6.451, "c": 8.585}, "sites": [["Cs", "4a", 0, 0, 0.25], ["Ag", "4d", 0, 0.5, 0], ["F", "4b", 0, 0.5, 0.25], ["F", "8h", 0.2279, 0.7279, 0]], "relaxed_in": "r²SCAN", "starting_structure": "a measured one from the Crystallography Open Database", "slab": {"atoms": 60, "thickness_A": 15.5, "surface_cell": {"a": 6.45, "b": 10.74, "gamma": 90.0}}}, "ground_state": {"method": "r²SCAN", "program": "dft", "energy_above_hull_meV_per_atom": 0, "magnetic_order": "antiferromagnetic"}, "notes_on_the_results": {"notes": ["HSE06 was run on a mesh that is coarse for a slab with no gap, so its band edges are less sure.", "HSE06 changes the step in potential across the face by 0.5 eV, far more than usual, so its band edges are less sure.", "Another cut of this face gives 0.47 J/m².", "The remaining notes are on the crystal's structure and ground state.", "Without a U, the gap in r²SCAN of a compound with moments on an open d shell can be several times too narrow."]}, "run_times": {"this_property": ["The learned potential PET-OMat, first guess at the structure, which DFT may not use (20 atoms): 9 s on 4 vCPUs (AMD EPYC).", "The learned potential PET-OMat, screening and relaxations of candidate slabs, 4 runs: from 41 s (at most 96 atoms, 1 face) to 5.8 min (at most 96 atoms, 8 faces) on 16 vCPUs, summing to 13 min.", "r²SCAN relaxation in a fixed cell, 12 runs (spin-polarised, cell with vacuum): from 57 s (60 atoms, 9 k-points, 4 steps) to 8.4 min (40 atoms, 24 k-points, 5 steps) on 16 vCPUs, summing to 39 min.", "r²SCAN single point, 15 runs (spin-polarised): from 10 s (20 atoms, 128 k-points) to 9.5 min (60 atoms, 54 k-points, cell with vacuum) on 16 vCPUs (AMD EPYC), summing to 41 min.", "r²SCAN single point with band energies, 3 runs (spin-polarised, cell with vacuum): from 2.3 min (60 atoms, 20 k-points, bands at 16 k-points) to 8.9 min (60 atoms, 54 k-points, bands at 17 k-points) on 16 vCPUs (AMD EPYC), summing to 16 min.", "r²SCAN single point with band energies, 2 runs (20 atoms, bands at 1 k-point, spin-polarised): 16 s (32 k-points) and 19 s (64 k-points) on 4 vCPUs (AMD EPYC).", "HSE06 single point with band energies (20 atoms, 32 k-points, bands at 2 k-points, spin-polarised): 50 s on 16 vCPUs (AMD EPYC).", "HSE06 single point, 4 runs (spin-polarised, cell with vacuum): from 1.9 min (40 atoms, 6 k-points) to 6.1 min (40 atoms, 8 k-points) on 16 vCPUs (AMD EPYC), summing to 18 min.", "Together these used 34 vCPU-hours.", "These runs were for 4 cuts of its faces together."]}}